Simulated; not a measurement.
{"fragment": "Co(CO)4", "formula": "CoC4O4", "face": "CoSi₂(110)", "about": "Part of a network of reactions for the thermal atomic layer deposition of CoSi2 on itself. The slab was cut from the crystal at rev-vdW-DF2's lattice (a = 5.349 Å), and is 7.6 Å thick, with its lowest 60% of atoms held and Co and Si outermost. In rev-vdW-DF2 its surface energy is 16% above that of the lowest face that was tried, (111), at chemical potentials midway between those of the film's equilibria with its two neighbouring solids. In rev-vdW-DF2's tests of this slab with Cl, CO and an adatom, a finer k-mesh than the energies' moved an energy of adsorption by up to 0.03 eV (1.8%), a wider cell (where the site was the same) by 0.02 eV (1.3%), and more held layers by 0.03 eV (1.8%), where the percentages are of those energies' mean size.", "method": "Plane-wave PAW DFT. rev-vdW-DF2 made the structures and vibrations, from starts that learned potentials proposed, and r²SCAN+rVV10, optB88-vdW and RPBE are single points on those structures. optB88-vdW is close kin to rev-vdW-DF2, so their agreement shows little, and RPBE has no dispersion, so it binds large fragments too weakly. A star marks what is adsorbed. Each fragment is alone in its cell on a clean face, where a film that grows is crowded and rough. Energies are electronic, with no zero-point energy unless they say so. The slab is Co30Si60, with its lowest 54 atoms held, in a cell of 1.21 nm² by 25 Å, with a dipole correction. Its k-mesh is 2×2 shifted for structures and 3×3 shifted for energies, which are extrapolated from a Gaussian smearing of 0.2 eV. Each energy had a search for lower electronic states. rev-vdW-DF2's also tested for a magnet, and the other methods have spin only where it found one. Free molecules and solids were relaxed in rev-vdW-DF2 too, in cells and meshes of their own, and each method has one cutoff for them and the slab. Atoms count as bonded within 1.22 times the sum of their covalent radii plus 0.1 Å, and hollows of different stacking aren't told apart. Wavenumbers are with the slab held still, so by the reduced mass the stretch of a bond to one of its atoms is too low, by up to about half where that atom is much the lighter.", "search": "The learned potential PET-MAD relaxed 112 starts, which were made by bringing the free molecule down onto the face, and as that could put its centre on the slab, 72 more that were docked. It then tried 96 changes to the lowest. Another learned potential relaxed 144 more starts. DFT relaxed 3 of the proposed structures.", "known_errors": ["Against 9 binding energies of H, O and small molecules on Ru, Rh and Ir, derived from measurements, the mean absolute error was 0.33 eV (29% of the mean size) in rev-vdW-DF2, 0.49 (43%) in r²SCAN+rVV10, 0.33 (29%) in optB88-vdW and 0.29 (25%) in RPBE. In rev-vdW-DF2, all of them were too strong. RPBE's error is mostly that of NH₃ and two alkanes, which it binds too weakly or not at all. In rev-vdW-DF2, 7 differences between them of over 0.2 eV (0.61 on average) were 25% off, and 100% had the right sign. So rev-vdW-DF2 missed our pass mark (0.2 eV and 25%, with differences under 50% off and 85% right in sign). Trends between faces are barely tested. No measured case had a halogen, a precursor or a large ligand, or was on Mo or a compound.", "In all 26 whole reactions that were checked against tabulated enthalpies (of metal halides, carbonyls and RuO₄), all four methods put the way from the gaseous precursor to the film too far uphill, by a mean 1.6 to 1.9 eV a molecule (47% to 57% of the mean size). Their spread doesn't show this error, and how it's shared among the steps is unknown.", "A random 75 early fragments were searched again, about three times as hard and from another seed. In rev-vdW-DF2 that found a state over 0.1 eV lower (3% of a mean formation energy) in 6 of them, by at most 0.8 eV. The larger ones among them had had about 50 to 65 starts on PET-MAD, where later ones have 112."], "first_starts_that_became_something_else_on_PET-MAD": {"Co(CO)3* + CO*": 57}, "adsorption_energy_eV": {"reaction": "Co(CO)4(g) → Co(CO)4*", "unpaired_electrons_in_the_gas": 1, "rev-vdW-DF2": -1.82, "r²SCAN+rVV10": -2.02, "optB88-vdW": -1.77, "RPBE": -0.4, "range": "1.62 eV, 108% of their mean size (0.25 eV without RPBE)", "signs": "agree"}, "formation_energy_eV": {"reaction": "Co(solid) + 4 CH4(g) + 4 H2O(g) → Co(CO)4* + 12 H2(g)", "rev-vdW-DF2": 6.82, "r²SCAN+rVV10": 7.81, "optB88-vdW": 6.45, "RPBE": 8.28, "range": "1.83 eV, 25% of their mean size (1.36 eV without RPBE)", "signs": "agree"}, "desorption": {"about": "Whole, by detailed balance with an ideal gas, assuming that every collision sticks with no barrier, on 15 sites a nm². It may react sooner. The adsorbate's atoms vibrate harmonically on a rigid slab, with imaginary modes and those under 50 cm⁻¹ raised to that, which understates the entropy of what is loosely bound.", "°C": [200, 300, 400], "rev-vdW-DF2_zero_point_change_on_adsorbing_eV": 0.01, "free_energy_of_adsorption_at_10_Pa_eV": {"rev-vdW-DF2": [-0.33, -0.02, 0.28], "r²SCAN+rVV10": [-0.53, -0.22, 0.08], "optB88-vdW": [-0.28, 0.03, 0.33]}, "log10_rate_constant_per_s": {"rev-vdW-DF2": [0.3, 3.6, 5.8], "r²SCAN+rVV10": [-1.8, 1.8, 4.3], "optB88-vdW": [0.9, 4.0, 6.2], "range": [2.7, 2.2, 1.9]}, "unbound_at_this_structure_or_too_weakly_bound_for_a_rate_in": ["RPBE"]}, "in_rev-vdW-DF2": {"bonded": "Co to 2 Si; C to 1 Co and 1 Si (×2); O to 1 Co (×2)", "bonds_to_the_slab_Å": {"Co1–Si(s)": [2.42, 2.42], "C4–Co(s)": [2.04], "C4–Si(s)": [2.13], "O5–Co(s)": [2.12], "C8–Co(s)": [2.05], "C8–Si(s)": [2.13], "O9–Co(s)": [2.12]}, "own_bonds_Å": {"Co1–C2": 1.79, "C2–O3": 1.15, "Co1–C4": 1.88, "C4–O5": 1.21, "Co1–C6": 1.79, "C6–O7": 1.15, "Co1–C8": 1.88, "C8–O9": 1.21}, "bader_charge_e": -1.15, "bader_charges_e": {"Co1": 0.42, "C2": 0.97, "O3": -1.1, "C4": 0.41, "O5": -1.06, "C6": 0.97, "O7": -1.1, "C8": 0.41, "O9": -1.06}, "work_function_eV": {"clean": 5.09, "with_it": 5.26}, "d_band_centre_of_the_bonded_atoms_when_clean_eV": -1.17, "largest_move_of_a_slab_atom_Å": 0.18, "wavenumbers_cm-1": "32 55 57 68 85 119 124 135 158 243 248 300 330 339 345 430 434 447 463 493 506 531 536 1603 1615 2015 2047", "structure_Å": "Co1 0.00 0.00 2.01; C2 0.49 1.34 3.10; O3 0.77 2.21 3.79; C4 -1.75 0.63 1.68; O5 -2.77 0.91 2.26; C6 -0.49 -1.33 3.11; O7 -0.78 -2.19 3.81; C8 1.74 -0.63 1.68; O9 2.77 -0.92 2.26; Si(s) -1.21 -0.53 -0.02; Si(s) 1.21 0.52 -0.02; Co(s) -3.08 0.93 0.16; Co(s) 3.08 -0.94 0.16"}, "doubts": ["Some of these results are doubtful; see the notes after them."], "notes_on_the_results": {"doubts": ["It has a pose 1.68 eV lower in rev-vdW-DF2 that counts as broken, though its Co–C distance is only 2.52 Å, so its energy depends on where a bond is taken to end.", "In DFT 1 of its 3 starts didn't stay whole, and the lowest of those became Co(CO)3* + CO*, so this minimum may be a high and short-lived one, whose energy is no guide to how strongly the face binds it."]}, "run_times": ["a search for a fragment's poses with the learned potential PET-MAD (99 atoms): 2,776 s on 16 vCPUs (AMD EPYC).", "relaxations with a learned potential, and not DFT (99 atoms): 34 s on one shared H100.", "rev-vdW-DF2 relaxation of a slab, 4 runs (90 to 99 atoms): 25 to 288 s each on 16 vCPUs (AMD EPYC).", "rev-vdW-DF2 single point on a slab, with a search for lower electronic states, 3 runs (90 to 99 atoms): 59 to 470 s each on 16 vCPUs (AMD EPYC, Intel Xeon).", "r²SCAN+rVV10 single point on a slab, with a search for lower electronic states, 2 runs (90 to 99 atoms): 132 to 440 s each on 16 vCPUs (AMD EPYC, Intel Xeon).", "optB88-vdW single point on a slab, with a search for lower electronic states, 2 runs (90 to 99 atoms): 81 to 154 s each on 16 vCPUs (AMD EPYC, Intel Xeon).", "RPBE single point on a slab, with a search for lower electronic states, 2 runs (90 to 99 atoms): 38 to 43 s each on 16 vCPUs (AMD EPYC).", "rev-vdW-DF2 force constants of an adsorbate by finite differences in the DFT code, 2 runs (99 atoms): 292 to 669 s each on 16 vCPUs (AMD EPYC)."]}